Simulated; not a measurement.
{"formula": "Ba2ZnWO6", "space_group": "Fm-3m", "property": "the gap and the moments in a hybrid functional", "method": {"name": "a hybrid functional, starting from the crystal as relaxed in r²SCAN", "program": "dft", "settings": {"hybrid": "B3LYP"}, "run_in": "B3LYP", "as_run": ["The DFT code calculated the crystal as relaxed in r²SCAN, with no atom moved, in B3LYP, which has 20% exact exchange at every range, with parameters fitted to molecules."], "in_general": "Bands and any moments are made self-consistent in the hybrid from the ground state's magnetic order, with atoms held and without spin–orbit coupling. The less a crystal screens, the more exact exchange it needs. In our tests against 125 nonmagnetic solids' measured gaps, HSE06 was mostly nearer where PBE0 gave under 5 eV, which averaged 0.5 too wide. PBE0 was nearer above. Beyond 6.5 eV both fell short. The DFT code gives the levels and the moments, and our own scripts find the band edges among them."}, "notes": ["The DFT code calculated the crystal as relaxed in r²SCAN, with no atom moved, in B3LYP, which has 20% exact exchange at every range, with parameters fitted to molecules."], "structure": {"cell": {"a": 8.126}, "sites": [["Ba", "8c", 0.25, 0.25, 0.25], ["Zn", "4a", 0, 0, 0], ["W", "4b", 0.5, 0.5, 0.5], ["O", "24e", 0.2627, 0, 0]], "relaxed_in": "r²SCAN", "starting_structure": "a calculated one from the Materials Project"}, "values": {"band_gap_by_B3LYP_in_eV": 4.86}, "notes_on_the_results": {"notes": ["Band gap (B3LYP): 4.86 eV, indirect, from a point near k = (0.44, 0.44, 0.05) to X. The least direct gap is 4.92 eV, at X. r²SCAN's own gap is 3.43 eV, and its least direct gap is 3.54 eV. Here k is in the reciprocal axes of the conventional cell."]}, "run_times": {"this_calculation": ["B3LYP single point with band energies (10 atoms, 4×4×4 k-mesh, bands at 1 k-point): 14 s on 16 vCPUs (AMD EPYC)."]}}